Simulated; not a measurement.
{"formula": "Mn2I5Br", "space_group": "Pm", "property": "magnetic ground state among collinear orders", "method": {"name": "r²SCAN+U+rVV10 (U = 1.7 eV on Mn)", "program": "dft", "known_error": "On oxides and halides with a U in our tests, it told rightly whether a magnet has a net moment or is an antiferromagnet in 158 of 184, missed measured ordered moments by 0.3 μB on average, and gave an order to 10 of 11 that really have none. Its competing phases and elements may have used any of our builds. Put on one zero, their energies agreed within 0.13 meV per atom in nine of ten, but about one magnetic run in fifty ended in another state."}, "notes": ["The moments are spins alone, and a site's is that within a sphere whose radius is about 0.4 of its atom's shortest bond.", "A label such as I2 counts that element's sites, in the structure's order.", "The values with spin–orbit coupling rest on a further run, with no atom moved and the spins started along c. All the others leave it out."], "caution": "Some of these results are doubtful; see the notes after them.", "values": {"magnetic_order": "antiferromagnetic", "kind_of_order_is_decided_in_this_method": true, "net_moment_μB_per_formula_unit": 0.0, "site_moments_μB": {"Mn": [4.43, -4.43], "I2": [0.08, -0.08], "I1": [0.05, -0.05], "I4": [0.15, -0.15], "I5": [0.31, -0.31]}, "with_spin_orbit": {"sizes_of_spin_moments_μB": {"Mn": 4.43, "I": {"from": 0.0, "to": 0.28}}}, "without_it_on_the_same_k_points": {"sizes_of_spin_moments_μB": {"Mn": 4.43, "I": {"from": 0.03, "to": 0.31}}}, "list_of_orders": [{"order": "spins opposed in none of the Mn–Mn pairs at 3.40 Å, none at 3.66 Å, all at 6.36 Å and none at 6.47 Å", "energy_meV_per_magnetic_atom": -11.0}, {"order": "the ground state's order (spins opposed in none of the Mn–Mn pairs at 3.40 Å, none at 3.66 Å, none at 6.36 Å and all at 6.47 Å)", "energy_meV_per_magnetic_atom": -9.7}, {"order": "spins opposed in none of the Mn–Mn pairs at 3.40 Å, all at 3.66 Å, none at 6.36 Å and all at 6.47 Å", "energy_meV_per_magnetic_atom": -5.6}, {"order": "spins opposed in none of the Mn–Mn pairs at 3.40 Å, all at 3.66 Å, all at 6.36 Å and none at 6.47 Å", "energy_meV_per_magnetic_atom": -4.8}, {"order": "parallel spins", "energy_meV_per_magnetic_atom": 0}, {"order": "spins opposed in all of the Mn–Mn pairs at 3.40 Å, all at 3.66 Å, all at 6.36 Å and none at 6.47 Å", "energy_meV_per_magnetic_atom": 15.7}]}, "structure": {"cell": {"a": 6.374, "b": 7.081, "c": 6.466, "beta": 108.93}, "sites": [["Mn", "2c", 0, 0.2551, 0], ["I", "1a", 0.0026, 0, 0.3412], ["I", "1a", 0.3487, 0, 0.0037], ["I", "1a", 0.6876, 0, 0.6895], ["I", "1b", 0.0507, 0.5, 0.6683], ["I", "1b", 0.3315, 0.5, 0.3241], ["Br", "1b", 0.7007, 0.5, 0.0108]], "relaxed_in": "r²SCAN+U+rVV10 (U = 1.7 eV on Mn)", "starting_structure": "a calculated one from the Open Quantum Materials Database"}, "ground_state": {"method": "r²SCAN+U+rVV10", "program": "dft", "energy_above_hull_meV_per_atom": 145}, "notes_on_the_results": {"notes": ["By their coarse meshes of k-points, the list's energies can be several meV off.", "The crystal's relaxation began in space group Amm2 with 8 atoms in the primitive cell, and didn't keep that symmetry.", "Spins are parallel out to 6.37 Å, and opposed in all of the Mn–Mn pairs at 6.47 Å and in none at 7.08 Å. The spins form alternating (001) layers, 6.1 Å apart.", "This is the lowest state found from 19 collinear starts. The list's distances and energies, per Mn, are from rougher runs with fewer k-points, on the structure relaxed from parallel spins. With the two compared states relaxed and with the full k-points, this state lies 14.3 meV per Mn below parallel spins. The order that is lowest in the list ends 2.3 meV per Mn above this one. The list leaves out further states, from −3.6 up.", "The electrons with a U may settle in several states, and this is the lowest that a search found in this cell.", "The crystal comes out as a metal with its U, which suits insulators: a U favours moments, and an order of charges or orbitals that would open a gap can be missed.", "Spin–orbit coupling takes the ground state's density of states at the Fermi level from 0.14 to 0.18 per eV per atom."]}}